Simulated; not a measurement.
{"formula": "K3SmAs2S8", "space_group": "C2/c", "property": "relaxed structure and ground state", "method": {"name": "revPBE+D3", "program": "our DFT code", "in_general": "The crystal is relaxed with density functional theory in our DFT code, a plane-wave PAW code, using revPBE+D3, with spin. That is revPBE, a GGA functional, with the D3(BJ) correction for dispersion forces. DFT starts from a learned potential's guess (PET-MAD or PET-OMat) where that lies near the starting structure, and from the starting structure too where the guess goes far. A few collinear magnetic orders are tried wherever a moment survives, and the relaxation keeps the starting symmetry unless such an order lowers it. All this is at 0 K, for perfectly ordered crystals, without zero-point energy, spin–orbit coupling or a Hubbard U.", "caveats": ["Sm's empty 4f level may really lie below the conduction band, and narrow the gap.", "Holding 4f in the core can leave false steps in formation energy against La and Lu, which keep it in the valence. We haven't measured them in revPBE+D3. A frozen 4f shell overstates the lanthanides' contraction. In our r²SCAN tests against measured cells, insulators' volumes were typically 2% too large with Pr or Nd and 1 to 2% too small with Dy to Tm, against 0.5% too large with Y, La or Lu.", "Our PAW files hold the 4f electrons of Sm in the core, as those of a trivalent ion, so its 4f moments and levels are left out unless a method treats that shell by name."]}, "notes": ["Sm is calculated as trivalent, with its 4f electrons held in the core, so their moment and levels are left out. Its PAW file is pslibrary's, regenerated by Quantum ESPRESSO 7.5's atomic code with an added f projector that was set by agreement with VASP."], "values": {"volume_Å3_per_atom": 26.42, "density_g_per_cm3": 3.03, "formation_energy_eV_per_atom": -0.975, "band_gap_eV": 1.62, "least_direct_gap_eV": 1.77, "magnetic_order_without_4f_moments": "none"}, "structure": {"cell": {"a": 10.29, "b": 18.296, "c": 8.789, "beta": 116.61}, "sites": [["K", "4a", 0, 0, 0], ["K", "4e", 0, 0.2324, 0.25], ["K", "4e", 0, 0.495, 0.25], ["Sm", "4e", 0, 0.7436, 0.25], ["As", "8f", 0.2178, 0.3794, 0.1042], ["S", "8f", 0.0163, 0.357, 0.5177], ["S", "8f", 0.1848, 0.1756, 0.6484], ["S", "8f", 0.2003, 0.1711, 0.0629], ["S", "8f", 0.2461, 0.0048, 0.8722]], "relaxed_in": "revPBE+D3", "starting_structure": "a measured one from the Crystallography Open Database", "before_relaxation": {"space_group": "C2/c", "cell": {"a": 10.374, "b": 18.823, "c": 8.848, "beta": 117.01}, "sites": [["K", "4a", 0, 0, 0], ["K", "4e", 0, 0.2362, 0.25], ["K", "4e", 0, 0.495, 0.25], ["Sm", "4e", 0, 0.743, 0.25], ["As", "8f", 0.218, 0.3769, 0.104], ["S", "8f", 0.0129, 0.3562, 0.5177], ["S", "8f", 0.1835, 0.1768, 0.6524], ["S", "8f", 0.2008, 0.1718, 0.0593], ["S", "8f", 0.2461, 0.0115, 0.8716]]}}, "measured": ["Measured at 220 K: a = 10.374 Å, b = 18.823 Å, c = 8.848 Å and β = 117.01° (Wu et al., Inorganic Chemistry, 2006; COD 4332844). The relaxed volume is 3.9% smaller. In the measured cell, the relaxed fractional coordinates put every atom within 0.13 Å of its measured place."], "notes_on_the_results": {"notes": ["Relaxed K₃SmAs₂S₈: space group C2/c, 28 atoms in the primitive cell, 26.42 Å³ per atom, 3.03 g/cm³", "Neighbours: K1 has 8 S (4 at 3.11 to 3.20 and 4 at 3.65 to 3.66 Å). K2 and K3 have 8 S at 3.18 to 3.44 Å. Sm has 8 S at 2.81 to 3.07 Å. As has 4 S (1 at 2.15, 2 at 2.19 and 1 at 2.20 Å) [AsS₄ tetrahedron, angles 105 to 112°]. S1 and S2 have 1 As at 2.19 Å, 1 Sm at 2.81 to 2.85 Å and 3 K at 3.23 to 3.66 Å. S3 has 1 As at 2.20 Å, 2 Sm at 3.03 and 3.07 Å and 2 K at 3.35 and 3.65 Å. S4 has 1 As at 2.15 Å and 4 K at 3.11 to 3.24 Å. The shortest K–As distance is 3.70 Å.", "DFT ends in this structure both from the starting structure and from a learned potential's guess.", "Formation energy: −0.975 eV per atom, from bcc K (space group Im-3m), rhombohedral Sm (space group R-3m), grey As (space group R-3m) and orthorhombic S₈ (space group Fddd).", "Holding 4f in the core can leave false steps in formation energy against La and Lu, which keep it in the valence. We haven't measured them in revPBE+D3. A frozen 4f shell overstates the lanthanides' contraction. In our r²SCAN tests against measured cells, insulators' volumes were typically 2% too large with Pr or Nd and 1 to 2% too small with Dy to Tm, against 0.5% too large with Y, La or Lu. Sm's empty 4f level may really lie below the conduction band, and narrow the gap.", "Magnetism: no moments survive from a start with parallel spins. Sm's 4f moment is left out, since its 4f electrons are held in the core.", "Band gap (revPBE+D3): 1.62 eV, indirect, from the zone-boundary point k = (0, 1, 0) to Γ. The least direct gap is 1.77 eV, at the zone-boundary point k = (0, 1, 0). Here k is in the reciprocal axes of the conventional cell."]}, "run_times": {"this_calculation": ["The learned potential PET-OMat, first guess at the structure, which DFT may not use (28 atoms): 13 s on 4 vCPUs (AMD EPYC).", "Our DFT code, revPBE+D3 single point, 2 runs (28 atoms, 16 k-points, spin-polarised): 81 to 84 s each on 4 vCPUs (AMD EPYC).", "Our DFT code, revPBE+D3 single point (28 atoms, 48 k-points): 13 s on 16 vCPUs (Intel Xeon).", "Our DFT code, revPBE+D3 relaxation, 2 runs (28 atoms): 20 s (12 k-points, 6 steps) and 88 s (16 k-points, 9 steps) on 16 vCPUs.", "Our DFT code, revPBE+D3 single point with band energies (28 atoms, 16 k-points, bands at 44 k-points): 12 s on 16 vCPUs (AMD EPYC).", "Our DFT code, revPBE+D3 single point with band energies (28 atoms, 16 k-points, bands at 10 k-points): 23 s on 4 vCPUs (AMD EPYC).", "s-dftd3, D3 dispersion energies at several volumes (28 atoms): 1 s on 4 vCPUs (AMD EPYC).", "Together these used 49 vCPU-minutes."]}}